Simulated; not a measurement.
{"formula": "TiSiTe6", "space_group": "C2/m", "property": "relaxed structure and formation energy", "method": {"name": "r²SCAN+rVV10", "program": "dft", "known_error": "On crystals of molecules or chains in our tests, it missed measured formation enthalpies by 0.07 eV per atom and volumes by 3% on average. Its competing phases and elements may have used any of our builds. Put on one zero, their energies agreed within 0.13 meV per atom in nine of ten, but about one magnetic run in fifty ended in another state."}, "notes": ["A learned potential took the relaxation's first steps, and DFT finished it. No distortion of lower symmetry was looked for, except any that an order of spins or orbitals brings, so the crystal may be unstable against one.", "The values with spin–orbit coupling rest on a further run, with no atom moved. All the others leave it out.", "The hull is built from a list of measured and predicted phases of these elements, in the same method. Most of those were relaxed by a learned potential and then loosely by DFT, which in a few left the potential's cell as it was.", "In our tests the cohesive energies of 22 transition metals missed by 0.4 eV per atom on average, and a compound carries its elements' errors in proportion.", "A label such as Te1 counts that element's sites, in the structure's order.", "The formation energy is relative to ω-Ti (lower in r²SCAN+rVV10 than its usual form), diamond Si and trigonal Te.", "Our list of phases has no other structure of this formula, so none was compared."], "caution": "Some of these results are doubtful; see the notes after them.", "structure": {"cell": {"a": 14.241, "b": 3.902, "c": 17.436, "beta": 104.53}, "sites": [["Ti", "4i", 0.2327, 0, 0.2626], ["Si", "4i", 0.222, 0, 0.4077], ["Te", "4i", 0.0863, 0, 0.1183], ["Te", "4i", 0.1317, 0, 0.6505], ["Te", "4i", 0.1859, 0, 0.8187], ["Te", "4i", 0.3461, 0, 0.98], ["Te", "4i", 0.3696, 0, 0.5359], ["Te", "4i", 0.4182, 0, 0.7425]], "relaxed_in": "r²SCAN+rVV10", "before_relaxation": {"source": "a guess, made by putting other elements into another crystal's structure, and relaxing or resizing it with learned potentials", "space_group": "C2/m", "cell": {"a": 14.731, "b": 3.936, "c": 17.816, "beta": 104.65}, "sites": [["Ti", "4i", 0.2324, 0, 0.2639], ["Si", "4i", 0.2266, 0, 0.4094], ["Te", "4i", 0.0908, 0, 0.122], ["Te", "4i", 0.1363, 0, 0.6488], ["Te", "4i", 0.1884, 0, 0.814], ["Te", "4i", 0.3403, 0, 0.9719], ["Te", "4i", 0.3645, 0, 0.5374], ["Te", "4i", 0.4158, 0, 0.7449]]}}, "values": {"formation_energy_eV_per_atom": -0.314, "energy_above_hull_meV_per_atom": 28, "cohesive_energy_eV_per_atom": 3.41, "band_gap_eV": 0.38, "gap_is_direct": false, "least_direct_gap_eV": 0.54, "density_g_per_cm3": 5.96, "volume_Å3_per_atom": 29.31, "magnetic_order": "none", "formation_energy_with_spin_orbit_eV_per_atom": -0.308, "band_gap_with_spin_orbit_eV": 0.33, "least_direct_gap_with_spin_orbit_eV": 0.41, "dimensions_of_bonding": 1, "is_polar": false, "nearest_neighbours_Å": {"Ti–Si": 2.57, "Si–Te": 2.66, "Ti–Te": 2.83, "Te–Te": 2.84}, "neighbours": {"Ti": "1 Si at 2.57 Å and 7 Te (2 at 2.83, 1 at 2.84 and 4 at 2.89 Å)", "Si": "1 Ti at 2.57 Å and 5 Te (1 at 2.66, 2 at 2.67 and 2 at 3.20 Å) [2 more Te at 3.47 Å]", "Te1": "1 Ti at 2.84 Å and 4 Te (2 at 2.91 and 2 at 3.13 Å)", "Te2": "1 Te at 2.84 Å, 2 Ti at 2.89 Å and 2 Si at 3.20 Å", "Te3 and Te6": "2 Ti at 2.83 to 2.89 Å and 2 Te at 2.84 to 3.15 Å", "Te4": "3 Te (2 at 2.91 and 1 at 3.15 Å)", "Te5": "3 Si (1 at 2.66 and 2 at 2.67 Å)"}, "shortest_distances_of_other_pairs_Å": {"Si–Si": 3.68, "Ti–Ti": 3.9}, "lowest_mixture_of_other_formulas": [{"formula": "SiTe2", "space_group": "P2_1/c", "share_of_atoms": 0.375, "formation_energy_eV_per_atom": -0.082, "structure_is_by_analogy": true}, {"formula": "TiTe2", "space_group": "P-3m1", "share_of_atoms": 0.375, "formation_energy_eV_per_atom": -0.83, "structure_is_from": "the Materials Project"}, {"formula": "Te", "share_of_atoms": 0.25}], "energy_above_that_mixture_meV_per_atom": 28}, "notes_on_the_results": {"notes": ["With a gap as narrow as this crystal's, r²SCAN+rVV10 can put the wrong valley lowest, as it does in Ge.", "Through its 7 Te, Ti shares faces with 2 Ti, an edge with 1 Si, and corners with 2 Si. Through its 5 Te, Si shares edges with 1 Ti and 4 Si, and corners with 2 Ti.", "The strongest bonds, judged by their lengths, form chains, and the shortest contact between those is Te–Te at 3.57 Å.", "No moments survive from a start with parallel spins.", "The band gap is indirect, from a point near k = (0.12, 0.12, −0.03) to a point near k = (0.98, 0.18, −0.48). The least direct gap lies at the zone-boundary point k = (0, 0, 0.5). Here k is in the reciprocal axes of the conventional cell.", "In r²SCAN+rVV10, a gap as narrow as this crystal's is often half the real one, or less."]}, "run_times": {"relaxation_and_ground_state": ["The learned potential PET-MAD, first guess at the structure, which DFT may not use (16 atoms): 14 s on 4 vCPUs (AMD EPYC).", "r²SCAN+rVV10 single point (16 atoms, 24 k-points, spin-polarised): 14 s on 16 vCPUs (AMD EPYC).", "r²SCAN+rVV10 relaxation (16 atoms, 48 k-points, 10 steps): 31 s on 16 vCPUs (AMD EPYC).", "r²SCAN+rVV10 single point (16 atoms, 96 k-points): 8 s on 16 vCPUs (AMD EPYC).", "r²SCAN+rVV10 single point (16 atoms, 40 k-points): 16 s on 4 vCPUs (AMD EPYC).", "r²SCAN+rVV10 relaxation (16 atoms, 90 k-points, 6 steps): 23 s on 16 vCPUs (AMD EPYC).", "r²SCAN+rVV10 single point with band energies, 3 runs (16 atoms, 60 k-points): from 17 s (bands at 56 k-points) to 25 s (bands at 67 k-points) on 16 vCPUs (AMD EPYC), summing to 63 s.", "r²SCAN+rVV10+SOC single point with band energies (16 atoms, 40 k-points, bands at 12 k-points): 26 s on 16 vCPUs (AMD EPYC).", "Together these used 46 vCPU-minutes."]}}